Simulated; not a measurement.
{"formula": "RbRhNpS3", "space_group": "P2_1/m", "property": "electric field gradients and quadrupole couplings", "method": {"name": "r²SCAN+rVV10", "program": "dft", "known_error": "In our tests on 74 crystals, none a known magnet or with a U, 83 quadrupole couplings lay typically 10% from the measured ones, but small ones can be far off, and in four salts with nearly degenerate d orbitals Fe's Mössbauer splittings were mostly 1.6 to 3 times too large."}, "notes": ["The gradients are for atoms at rest. Vzz is the tensor's principal value of largest size. A coupling is the size of eQVzz/h, for the isotope's tabulated quadrupole moment Q (Stone, IAEA, INDC(NDS)-0833, 2021). A site's number counts its element's sites in the structure's order.", "Spin–orbit coupling is left out, which can move the gradients at and beside Np. In our tests it moved some heavy elements' by next to nothing, and Bi's in Bi₂Se₃ by over half.", "The gradients are those of the magnetic state, whose order, uneven filling of the orbitals or slight distortion can give a site a gradient or an asymmetry that the structure's symmetry forbids. Where it makes a site's atoms differ, the largest is given. An NQR line leaves out the hyperfine field of that order, which would split it.", "The remaining notes are on the crystal's structure and ground state.", "A partly filled 5f shell has several states in r²SCAN, and a calculation can end in one that is up to 0.1 eV per atom above the lowest, with another gap and another ranking of the magnetic orders.", "The ground state's moments on neptunium are the spins alone, without the orbital moments that spin–orbit coupling brings. The real moments on neptunium, and their order, may be quite different, or they may vanish.", "r²SCAN puts the filled 5f levels of neptunium too high and the empty ones too low, which can close a gap.", "r²SCAN+rVV10 can give a metal moments that are too large, or that the real one lacks, and can choose the wrong order."], "caution": "Some of these results are doubtful; see the notes after them.", "structure": {"cell": {"a": 8.873, "b": 4.013, "c": 9.242, "beta": 107.8}, "sites": [["Rb", "2e", 0.2, 0.25, 0.2413], ["Rh", "2e", 0.0814, 0.25, 0.5901], ["Np", "2e", 0.6783, 0.25, 0.155], ["S", "2e", 0.125, 0.25, 0.8609], ["S", "2e", 0.5395, 0.25, 0.8457], ["S", "2e", 0.8091, 0.25, 0.4586]], "relaxed_in": "r²SCAN+rVV10", "starting_structure": "a calculated one from the Alexandria database"}, "values": {"sites": {"Rb": {"Vzz_1e21_V_per_m2": -3.27, "asymmetry": 0.31, "Vzz_axis": "at 38° to its shortest bond (to S)", "isotope": "87Rb", "quadrupole_coupling_size_MHz": 10.6, "highest_NQR_line_MHz": 5.37}, "Rh": {"Vzz_1e21_V_per_m2": -6.52, "asymmetry": 0.64}, "Np": {"Vzz_1e21_V_per_m2": null}, "S1": {"Vzz_1e21_V_per_m2": 8.85, "asymmetry": 0.01, "isotope": "33S", "quadrupole_coupling_size_MHz": 14.8, "highest_NQR_line_MHz": 7.42}, "S2": {"Vzz_1e21_V_per_m2": 0.54, "asymmetry": 0.26, "isotope": "33S", "quadrupole_coupling_size_MHz": 0.9, "highest_NQR_line_MHz": 0.455}, "S3": {"Vzz_1e21_V_per_m2": -8.34, "asymmetry": 0.33, "isotope": "33S", "quadrupole_coupling_size_MHz": 14.0, "highest_NQR_line_MHz": 7.12}}}, "ground_state": {"method": "r²SCAN+rVV10", "program": "dft", "energy_above_hull_meV_per_atom": 93, "magnetic_order": "antiferromagnetic"}, "notes_on_the_results": {"notes": ["In 10²¹ V/m², Vzz comes out as +14.4 (asymmetry 0.36) at Np. That isn't given as a value, since the f shell may be partly filled, and this calculation can't be relied on for which of its orbitals are filled.", "At Rh, S1, S2 and S3, a coarser mesh of k-points may change the gradient by up to a quarter, or by 0.04 × 10²¹ V/m² where it is small."]}, "run_times": {"this_property": ["r²SCAN+rVV10 single point with electric field gradients, 2 runs (24 atoms, spin-polarised): 3.4 min (144 k-points) and 5.8 min (288 k-points) on 16 vCPUs (Intel Xeon)."]}}